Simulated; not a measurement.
{"formula": "LiSrBO3", "space_group": "P2_1/c", "property": "relaxed structure and ground state", "method": {"name": "B3LYP", "program": "dft", "in_general": "The crystal is relaxed with density functional theory in a plane-wave PAW code, using B3LYP, a hybrid functional that was fitted to molecules, with a fifth of exact exchange, with spin. DFT starts from a learned potential's guess (PET-MAD or PET-OMat) where that lies near the starting structure, and from the starting structure too where the guess goes far. A few collinear magnetic orders are tried wherever a moment survives, and the relaxation keeps the starting symmetry unless such an order lowers it. All this is at 0 K, for perfectly ordered crystals, without zero-point energy, spin–orbit coupling, a Hubbard U or long-range dispersion forces. Here r²SCAN relaxes each crystal first and searches its magnetic orders. B3LYP then relaxes it again on a coarser k-mesh, and its energy is corrected to the usual mesh by the change that r²SCAN shows between the two. In HSE06, where we tested it, that leaves an error of about 2 meV per atom in an insulator, and up to 20 in a metal. Where both functionals give a crystal no moments and a gap of over 0.15 eV, and r²SCAN shows that the coarser mesh displaces its structure, that is corrected in the same way."}, "values": {"volume_Å3_per_atom": 12.12, "density_g_per_cm3": 3.5, "formation_energy_eV_per_atom": -2.916, "band_gap_eV": 6.44, "least_direct_gap_eV": 6.66, "magnetic_order": "none"}, "structure": {"cell": {"a": 6.69, "b": 6.653, "c": 7.894, "beta": 124.08}, "sites": [["Li", "4e", 0.0882, 0.0972, 0.1885], ["Sr", "4e", 0.3375, 0.6188, 0.1277], ["B", "4e", 0.2371, 0.1283, 0.9266], ["O", "4e", 0.065, 0.1009, 0.7194], ["O", "4e", 0.2514, 0.5086, 0.5643], ["O", "4e", 0.3888, 0.2085, 0.4925]], "relaxed_in": "B3LYP", "starting_structure": "a measured one from the Crystallography Open Database", "before_relaxation": {"space_group": "P2_1/c", "cell": {"a": 6.48, "b": 6.68, "c": 7.702, "beta": 123.11}, "sites": [["Li", "4e", 0.0928, 0.0914, 0.193], ["Sr", "4e", 0.3344, 0.6238, 0.1324], ["B", "4e", 0.2384, 0.1326, 0.927], ["O", "4e", 0.0618, 0.1105, 0.7178], ["O", "4e", 0.2596, 0.5103, 0.5633], ["O", "4e", 0.3867, 0.2007, 0.494]]}}, "measured": ["Measured at an unlisted temperature: a = 6.480 Å, b = 6.680 Å, c = 7.702 Å and β = 123.11° (Cheng et al., Chemistry of Materials 13, 1841, 2001; COD 4001744). The relaxed volume is 4.2% larger. In the measured cell, the relaxed fractional coordinates put every atom within 0.07 Å of its measured place."], "notes_on_the_results": {"notes": ["Relaxed LiSrBO₃: space group P2_1/c, 24 atoms in the primitive cell, 12.12 Å³ per atom, 3.50 g/cm³", "Neighbours: Li has 5 O at 1.96 to 2.22 Å. Sr has 7 O at 2.53 to 2.74 Å. B has 3 O (1 at 1.37, 1 at 1.38 and 1 at 1.39 Å). O1 has 1 B at 1.39 Å, 2 Li at 2.04 Å and 2 Sr at 2.55 and 2.73 Å. O2 has 1 B at 1.38 Å, 2 Li at 1.96 and 2.10 Å and 2 Sr at 2.53 and 2.59 Å. O3 has 1 B at 1.37 Å, 1 Li at 2.22 Å and 3 Sr (1 at 2.53, 1 at 2.56 and 1 at 2.74 Å). The shortest Li–B distance is 2.37 Å, Li–Li 2.83 Å, Sr–B 3.04 Å, Li–Sr 3.15 Å and Sr–Sr 3.85 Å.", "Formation energy: −2.916 eV per atom, from bcc Li (space group Im-3m), fcc Sr (space group Fm-3m), α-rhombohedral B (space group R-3m) and O₂ molecules.", "Magnetism: no moments.", "r²SCAN had relaxed the crystal to 11.70 Å³ per atom.", "Band gap (B3LYP): 6.44 eV, indirect, from the zone-boundary point k = (0.5, 0, 0) to Γ. The least direct gap is 6.66 eV, at a point near k = (0.02, 0, 0.07). On this structure r²SCAN's gap is 4.95 eV, and its least direct gap is 5.17 eV. Here k is in the reciprocal axes of the conventional cell."]}, "run_times": {"this_calculation": ["The learned potential PET-MAD, first guess at the structure, which DFT may not use (24 atoms): 10 s on 4 vCPUs (Intel Xeon).", "r²SCAN single point, 2 runs (24 atoms): 4 s (12 k-points) and 12 s (36 k-points, spin-polarised) on 4 vCPUs (AMD EPYC).", "r²SCAN single point, 2 runs (24 atoms, 150 k-points): 7 to 11 s each on 16 vCPUs.", "r²SCAN relaxation (24 atoms, 36 k-points, 6 steps): 6 s on 16 vCPUs (AMD EPYC).", "B3LYP relaxation (24 atoms, 12 k-points, 6 steps): 25 s on 16 vCPUs (AMD EPYC).", "r²SCAN single point with band energies (24 atoms, 36 k-points, bands at 85 k-points): 30 s on 16 vCPUs (Intel Xeon).", "r²SCAN single point with band energies, 2 runs (24 atoms, 36 k-points, bands at 10 k-points): 7 to 8 s each on 4 vCPUs (AMD EPYC).", "B3LYP single point with band energies (24 atoms, 3×3×3 k-mesh, bands at 2 k-points): 23 s on 16 vCPUs (Intel Xeon).", "Together these used 30 vCPU-minutes."]}}